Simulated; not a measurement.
{"material": "Cd(0001) on Al-ended AlB₂(0001) (aluminium diboride structure)", "family": "metal films on borides", "design": {"metal": "Cd(0001)", "substrate": "AlB2(0001):Al"}, "interface": "Cd(0001) on Al-ended AlB₂(0001) (aluminium diboride structure)", "metal_structure": "hcp", "model": "A clean film on a clean face, at 0 K. It is strained to a common cell with at least six of its atoms to a layer, and never to a smaller one or a multiple of that, even where the two lattices match, so it usually meets the face at many different sites. The work of adhesion is the work to part them, or twice the metal's surface energy if that is less. The contact angle follows from it by the Young–Dupré equation.", "method": "r²SCAN+rVV10 with PAW at 450 eV, in the DFT code. The learned potential PET-MAD searched for the face's reconstruction and the film's placing, and DFT relaxed the lowest that it found, with the ceramic's lower half held and the film's outer layers rigid. There is no dipole correction. Each material's crystal and surface energy, and an insulator's band edges, were calculated once beforehand, and aren't among this design's timed runs.", "check_against_measurements": {"summary": "The work of adhesion was compared with published wetting, mostly read at second hand (Samsonov 1973, Passerone 2006 and 2007, and others). Nearly all is of liquid drops, whose works were divided by 0.78, the median ratio of the liquids' measured tensions to the calculated surface energies. On 18 pairs, changes were 1.21 J/m² off, against 1.36 for predicting none. All 18 were calculated to wet fully, though 13 were measured at over 90°, perhaps on oxidised faces. Each value is then twice the metal's surface energy, whatever the substrate. With one disputed pair, Cu on TiB₂, the method is no better than predicting no change. The height is unchecked. Those pairs are all on TiB₂, ZrB₂ and HfB₂, so the other borides are unchecked, as are films of Sb, Bi and compounds.", "properties": {"work of adhesion": {"bar": "missed, with an error in a change of 1.21 J/m² where at most 0.45 was allowed, and 55% of signs right where 80% were needed", "least_change_taken_as_resolved": "1.3 J/m²"}}}, "warnings": ["This face's ending names its highest atoms, or an ionic crystal's highest cation, which needn't make up its whole outer plane."], "work_of_adhesion_J_per_m2": 0.92, "work_to_part_J_per_m2": 0.93, "work_to_part_before_sides_relax_J_per_m2": 0.98, "work_to_part_by_PET_MAD_J_per_m2": 1.1, "given_back_as_sides_relax_J_per_m2": {"film": 0.01, "ceramic": 0.03}, "contact_angle_degrees": 0, "metal_surface_energy_J_per_m2": 0.46, "ceramic_surface_energy_mean_of_both_faces_J_per_m2": 1.58, "first_layer_above_highest_ceramic_atom_angstrom": 2.58, "first_layer_to_nearest_ceramic_atom": {"Cd–B": {"least_angstrom": 4.25, "mean_angstrom": 4.35, "film_atoms": 7, "film_atoms_near_the_least": 6, "near_means_within_angstrom": 0.35}, "Cd–Al": {"least_angstrom": 2.8, "mean_angstrom": 2.82, "film_atoms": 7, "film_atoms_near_the_least": 7, "near_means_within_angstrom": 0.35}}, "in_the_top_angstrom_of_a_cell_of_the_bare_face": "1 Al", "area_angstrom2": 54.3, "film_principal_strains": [0.0083, 0.0083], "angle_as_laid_between_film_shortest_in_plane_bond_and_face_shortest_repeat_degrees": 21.8, "k_mesh": [4, 4, 1], "crystals": ["AlB₂ is indexed in P6/mmm, with a = 2.994 Å, c = 3.259 Å, as DFT relaxed it. It started from the Materials Project's entry mp-944, which PET-MAD relaxed first."], "structure_relaxed_by_PET_MAD": {"cell_angstrom": [[-7.484, 2.592, 0.0], [1.497, -7.777, 0.0], [0.0, 0.0, 29.978]], "elements": ["B", "B", "B", "B", "B", "B", "B", "B", "B", "B", "B", "B", "B", "B", "Al", "Al", "Al", "Al", "Al", "Al", "Al", "B", "B", "B", "B", "B", "B", "B", "B", "B", "B", "B", "B", "B", "B", "Al", "Al", "Al", "Al", "Al", "Al", "Al", "B", "B", "B", "B", "B", "B", "B", "B", "B", "B", "B", "B", "B", "B", "Al", "Al", "Al", "Al", "Al", "Al", "Al", "Cd", "Cd", "Cd", "Cd", "Cd", "Cd", "Cd", "Cd", "Cd", "Cd", "Cd", "Cd", "Cd", "Cd", "Cd", "Cd", "Cd", "Cd", "Cd", "Cd", "Cd", "Cd", "Cd", "Cd", "Cd", "Cd", "Cd", "Cd"], "positions_angstrom": [[-1.488, -4.324, 5.5], [-2.985, -1.732, 5.5], [-4.482, 0.861, 5.5], [-5.979, -1.732, 5.5], [0.008, -1.732, 5.5], [0.008, -6.916, 5.5], [-4.482, -4.324, 5.5], [-2.985, -3.46, 5.5], [-4.482, -0.868, 5.5], [-5.979, 1.725, 5.5], [0.008, -3.46, 5.5], [-1.489, -0.868, 5.5], [-1.489, -6.052, 5.5], [-5.979, -3.46, 5.5], [-2.985, -5.187, 6.964], [-4.482, -2.595, 6.964], [-5.978, -0.002, 6.964], [0.009, -5.187, 6.964], [-1.488, -2.595, 6.964], [-2.985, -0.002, 6.964], [-5.978, -5.187, 6.964], [-1.497, -4.321, 8.723], [-2.994, -1.728, 8.723], [-4.49, 0.864, 8.723], [-5.987, -1.728, 8.723], [0.0, -1.728, 8.723], [0.0, -6.913, 8.723], [-4.49, -4.321, 8.723], [-2.994, -3.457, 8.723], [-4.49, -0.864, 8.723], [-5.987, 1.728, 8.723], [-0.0, -3.457, 8.723], [-1.497, -0.864, 8.723], [-1.497, -6.049, 8.723], [-5.987, -3.457, 8.723], [-3.0, -5.185, 10.332], [-4.496, -2.592, 10.325], [-5.995, 0.001, 10.326], [-0.008, -5.187, 10.326], [-1.503, -2.594, 10.326], [-3.002, -0.001, 10.326], [-0.007, 0.001, 10.325], [-1.497, -4.325, 11.977], [-2.993, -1.732, 11.955], [-4.493, 0.858, 11.979], [-5.989, -1.733, 11.969], [-0.003, -1.732, 11.951], [-0.0, -6.92, 11.956], [-4.492, -4.324, 11.976], [-2.995, -3.459, 11.974], [-4.494, -0.87, 11.951], [-5.991, 1.725, 11.976], [-0.001, -3.462, 11.955], [-1.499, -0.868, 11.968], [-1.498, -6.055, 11.979], [-5.989, -3.459, 11.95], [-3.0, -5.182, 13.582], [-4.479, -2.566, 13.584], [-6.028, 0.002, 13.584], [0.012, -5.22, 13.584], [-1.469, -2.596, 13.584], [-3.022, -0.031, 13.582], [-6.006, -5.159, 13.584], [-5.778, -6.371, 16.11], [-6.237, -9.267, 16.132], [-8.124, -4.453, 16.123], [-8.61, -7.456, 16.119], [-9.004, -10.424, 16.354], [-10.889, -5.608, 16.121], [-3.889, -11.18, 16.112], [-6.442, -4.739, 18.875], [-6.86, -7.698, 18.88], [-7.278, -10.668, 18.94], [-9.215, -5.859, 18.875], [-9.65, -8.803, 18.936], [-11.577, -4.012, 18.941], [-4.511, -9.555, 18.871], [-5.795, -6.345, 21.692], [-6.222, -9.308, 21.692], [-8.147, -4.494, 21.692], [-8.574, -7.456, 21.692], [-9.002, -10.419, 21.692], [-10.926, -5.605, 21.692], [-3.87, -11.16, 21.692], [-6.436, -4.74, 24.478], [-6.864, -7.703, 24.478], [-7.292, -10.666, 24.478], [-9.216, -5.852, 24.478], [-9.644, -8.814, 24.478], [-11.568, -4.0, 24.478], [-4.512, -9.555, 24.478]]}, "structure_relaxed_by_DFT": {"cell_angstrom": [[-7.484, 2.592, 0.0], [1.497, -7.777, 0.0], [0.0, 0.0, 29.978]], "elements": ["B", "B", "B", "B", "B", "B", "B", "B", "B", "B", "B", "B", "B", "B", "Al", "Al", "Al", "Al", "Al", "Al", "Al", "B", "B", "B", "B", "B", "B", "B", "B", "B", "B", "B", "B", "B", "B", "Al", "Al", "Al", "Al", "Al", "Al", "Al", "B", "B", "B", "B", "B", "B", "B", "B", "B", "B", "B", "B", "B", "B", "Al", "Al", "Al", "Al", "Al", "Al", "Al", "Cd", "Cd", "Cd", "Cd", "Cd", "Cd", "Cd", "Cd", "Cd", "Cd", "Cd", "Cd", "Cd", "Cd", "Cd", "Cd", "Cd", "Cd", "Cd", "Cd", "Cd", "Cd", "Cd", "Cd", "Cd", "Cd", "Cd", "Cd"], "positions_angstrom": [[-1.488, -4.324, 5.5], [-2.985, -1.732, 5.5], [-4.482, 0.861, 5.5], [-5.979, -1.732, 5.5], [0.008, -1.732, 5.5], [0.008, -6.916, 5.5], [-4.482, -4.324, 5.5], [-2.985, -3.46, 5.5], [-4.482, -0.868, 5.5], [-5.979, 1.725, 5.5], [0.008, -3.46, 5.5], [-1.489, -0.868, 5.5], [-1.489, -6.052, 5.5], [-5.979, -3.46, 5.5], [-2.985, -5.187, 6.964], [-4.482, -2.595, 6.964], [-5.978, -0.002, 6.964], [0.009, -5.187, 6.964], [-1.488, -2.595, 6.964], [-2.985, -0.002, 6.964], [-5.978, -5.187, 6.964], [-1.497, -4.321, 8.723], [-2.994, -1.728, 8.723], [-4.49, 0.864, 8.723], [-5.987, -1.728, 8.723], [0.0, -1.728, 8.723], [0.0, -6.913, 8.723], [-4.49, -4.321, 8.723], [-2.994, -3.457, 8.723], [-4.49, -0.864, 8.723], [-5.987, 1.728, 8.723], [0.0, -3.457, 8.723], [-1.497, -0.864, 8.723], [-1.497, -6.049, 8.723], [-5.987, -3.457, 8.723], [-2.994, -5.183, 10.326], [-4.488, -2.59, 10.319], [-5.99, 0.003, 10.319], [-0.001, -5.187, 10.32], [-1.494, -2.593, 10.319], [-2.998, -0.0, 10.319], [-0.001, 0.005, 10.318], [-1.492, -4.316, 11.984], [-2.993, -1.723, 11.974], [-4.489, 0.862, 11.983], [-5.986, -1.726, 12.004], [-0.0, -1.729, 11.966], [0.006, -6.912, 11.973], [-4.492, -4.316, 11.986], [-2.993, -3.45, 11.986], [-4.488, -0.863, 11.97], [-5.99, 1.729, 11.988], [0.001, -3.45, 11.973], [-1.495, -0.862, 11.998], [-1.493, -6.048, 11.987], [-5.99, -3.454, 11.97], [-2.988, -5.177, 13.644], [-4.462, -2.564, 13.655], [-6.02, 0.019, 13.651], [0.006, -5.221, 13.654], [-1.46, -2.601, 13.653], [-3.023, -0.016, 13.649], [-5.988, -5.149, 13.648], [-5.774, -6.378, 16.18], [-6.238, -9.279, 16.227], [-8.129, -4.455, 16.22], [-8.614, -7.458, 16.204], [-9.002, -10.418, 16.447], [-10.889, -5.603, 16.205], [-3.885, -11.185, 16.195], [-6.439, -4.751, 18.94], [-6.871, -7.71, 18.946], [-7.284, -10.677, 19.026], [-9.221, -5.86, 18.951], [-9.655, -8.811, 19.02], [-11.582, -4.019, 19.018], [-4.517, -9.563, 18.942], [-5.794, -6.344, 21.712], [-6.222, -9.307, 21.712], [-8.146, -4.493, 21.712], [-8.574, -7.455, 21.712], [-9.001, -10.418, 21.712], [-10.926, -5.604, 21.712], [-3.87, -11.159, 21.712], [-6.435, -4.74, 24.498], [-6.863, -7.702, 24.498], [-7.291, -10.665, 24.498], [-9.215, -5.851, 24.498], [-9.643, -8.813, 24.498], [-11.567, -3.999, 24.498], [-4.511, -9.554, 24.498]]}, "work_of_adhesion_is_capped": "The calculated work to part is larger than the metal's own work of cohesion, so the work of adhesion is the latter. The work to part is the interface's, and a margin of under about 0.1 J/m² doesn't settle which would break first.", "run_times": ["search of a film's placings with PET-MAD (91 atoms): 27 s on 16 vCPUs (AMD EPYC).", "r²SCAN+rVV10 relaxation of a slab, 5 runs (28 to 91 atoms): 45 to 153 s each on 16 vCPUs (AMD EPYC, Intel Xeon)."]}